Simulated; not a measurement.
{"series": "Rh(hfac)(CO)2* → Rh(CO)2* + hfac* (hfac is hexafluoroacetylacetonate, C5HO2F6), on the clean faces of conductors", "what_changes": "the face", "about": "These values are gathered from the members' own records, and the series may have further members that aren't given here. A pair of members is compared in the methods that have both. The methods disagree on it if two put it in opposite orders, each by more than any stated margin, and it's otherwise too close to tell if one is within that margin. Signs are counted likewise. A percentage is null where the mean size is within the margin. Agreement between methods doesn't show that they're right.", "quantities": [{"quantity": "the reaction's energy, in eV", "methods_and_checks": ["Plane-wave PAW DFT. rev-vdW-DF2 made the structures and vibrations, from starts that learned potentials proposed, and r²SCAN+rVV10, optB88-vdW and RPBE are single points on those structures. optB88-vdW is close kin to rev-vdW-DF2, so their agreement shows little, and RPBE has no dispersion, so it binds large fragments too weakly. A star marks what is adsorbed. Each fragment is alone in its cell on a clean face, where a film that grows is crowded and rough. Energies are electronic, with no zero-point energy unless they say so. Against 9 binding energies of H, O and small molecules on Ru, Rh and Ir, derived from measurements, the mean absolute error was 0.33 eV (29% of the mean size) in rev-vdW-DF2, 0.49 (43%) in r²SCAN+rVV10, 0.33 (29%) in optB88-vdW and 0.29 (25%) in RPBE. In rev-vdW-DF2, all of them were too strong. RPBE's error is mostly that of NH₃ and two alkanes, which it binds too weakly or not at all. In rev-vdW-DF2, 7 differences between them of over 0.2 eV (0.61 on average) were 25% off, and 100% had the right sign. So rev-vdW-DF2 missed our pass mark (0.2 eV and 25%, with differences under 50% off and 85% right in sign). Trends between faces are barely tested. No measured case had a halogen, a precursor or a large ligand, or was on Mo or a compound. In all 26 whole reactions that were checked against tabulated enthalpies (of metal halides, carbonyls and RuO₄), all four methods put the way from the gaseous precursor to the film too far uphill, by a mean 1.6 to 1.9 eV a molecule (47% to 57% of the mean size). Their spread doesn't show this error, and how it's shared among the steps is unknown."], "members": [{"member": "Rh(100)", "rev-vdW-DF2": 0.1, "r²SCAN+rVV10": 0.18, "optB88-vdW": 0.1, "RPBE": -0.17}, {"member": "Rh(111)", "note": "Rh(CO)2* has a ligand that touches its Rh only by another atom than the usual C, which is 2.59 Å away.", "rev-vdW-DF2": 0.13, "r²SCAN+rVV10": 0.09, "optB88-vdW": 0.23, "RPBE": 0.11}, {"member": "Rh(211)", "rev-vdW-DF2": -0.34, "r²SCAN+rVV10": -0.47, "optB88-vdW": -0.19, "RPBE": 0.04}], "agreement": {"margin": 0.05, "all methods but RPBE": {"on_each_member's_sign": {"agree": 3, "disagree": 0}, "on_each_pair's_order": {"agree": 2, "disagree": 1}}, "all methods": {"on_each_member's_sign": {"agree": 1, "disagree": 1, "too_close_to_tell": 1}, "on_each_pair's_order": {"agree": 1, "disagree": 2}}, "r²SCAN+rVV10 against rev-vdW-DF2": {"on_each_member's_sign": {"agree": 3, "disagree": 0}, "on_each_pair's_order": {"agree": 2, "disagree": 0, "too_close_to_tell": 1}, "mean_difference": -0.03, "mean_absolute_difference_as_percent_of_the_mean_size": 43.9, "mean_absolute_difference_in_changes_between_members_as_percent_of_their_mean_size": 44.7}, "optB88-vdW against rev-vdW-DF2": {"on_each_member's_sign": {"agree": 3, "disagree": 0}, "on_each_pair's_order": {"agree": 2, "disagree": 0, "too_close_to_tell": 1}, "mean_difference": 0.0833, "mean_absolute_difference_as_percent_of_the_mean_size": 43.9, "mean_absolute_difference_in_changes_between_members_as_percent_of_their_mean_size": 31.9}, "RPBE against rev-vdW-DF2": {"on_each_member's_sign": {"agree": 1, "disagree": 1, "too_close_to_tell": 1}, "on_each_pair's_order": {"agree": 1, "disagree": 1, "too_close_to_tell": 1}, "mean_difference": 0.03, "mean_absolute_difference_as_percent_of_the_mean_size": 117.5, "mean_absolute_difference_in_changes_between_members_as_percent_of_their_mean_size": 138.3}}}, {"quantity": "the barrier, as the rise from the reactants to the highest of them, the top and the products, in eV", "methods_and_checks": ["Plane-wave PAW DFT. rev-vdW-DF2 made the structures and vibrations, from starts that learned potentials proposed, and r²SCAN+rVV10, optB88-vdW and RPBE are single points on those structures. optB88-vdW is close kin to rev-vdW-DF2, so their agreement shows little, and RPBE has no dispersion, so it binds large fragments too weakly. A star marks what is adsorbed. Each fragment is alone in its cell on a clean face, where a film that grows is crowded and rough. Energies are electronic, with no zero-point energy unless they say so. Against 15 barriers of small molecules on Ru, Rh, Ir and NiAl, derived from measurements (three are those of functionals that match molecular beams, one of them RPBE), the mean absolute error was 0.41 eV (46% of the mean size) in rev-vdW-DF2, 0.50 (55%) in r²SCAN+rVV10, 0.35 (39%) in optB88-vdW and 0.16 (18%) in RPBE. On average rev-vdW-DF2 put the 7 from the gas 0.56 eV (77%) too low, the 5 splittings on the surface 0.29 eV (31%) too low and the 3 recombinations 0.28 eV (22%) too high. In rev-vdW-DF2, 29 differences between them of over 0.2 eV (0.87 on average) were 58% off, and 86% had the right sign. So rev-vdW-DF2 missed our pass mark (0.2 eV and 25%, with differences under 50% off and 85% right in sign). RPBE met it. Trends between faces are barely tested. No measured case had a halogen, a precursor or a large ligand, or was on Mo or a silicide. In all 26 whole reactions that were checked against tabulated enthalpies (of metal halides, carbonyls and RuO₄), all four methods put the way from the gaseous precursor to the film too far uphill, by a mean 1.6 to 1.9 eV a molecule (47% to 57% of the mean size). Their spread doesn't show this error, and how it's shared among the steps is unknown."], "members": [{"member": "Rh(100)", "note": "On a rigid slab the saddle has no imaginary mode, so its lowest one is left out of the rates. ", "rev-vdW-DF2": 0.91, "r²SCAN+rVV10": 0.93, "optB88-vdW": 0.9, "RPBE": 0.87}, {"member": "Rh(111)", "note": "Rh(CO)2* has a ligand that touches its Rh only by another atom than the usual C, which is 2.59 Å away.", "rev-vdW-DF2": 0.87, "r²SCAN+rVV10": 0.89, "optB88-vdW": 0.9, "RPBE": 0.88}, {"member": "Rh(211)", "rev-vdW-DF2": 0.55, "r²SCAN+rVV10": 0.56, "optB88-vdW": 0.59, "RPBE": 0.53}], "agreement": {"margin": 0.05, "all methods but RPBE": {"on_each_member's_sign": {"agree": 3, "disagree": 0}, "on_each_pair's_order": {"agree": 2, "disagree": 0, "too_close_to_tell": 1}}, "all methods": {"on_each_member's_sign": {"agree": 3, "disagree": 0}, "on_each_pair's_order": {"agree": 2, "disagree": 0, "too_close_to_tell": 1}}, "r²SCAN+rVV10 against rev-vdW-DF2": {"on_each_member's_sign": {"agree": 3, "disagree": 0}, "on_each_pair's_order": {"agree": 2, "disagree": 0, "too_close_to_tell": 1}, "mean_difference": 0.0167, "mean_absolute_difference_as_percent_of_the_mean_size": 2.1, "mean_absolute_difference_in_changes_between_members_as_percent_of_their_mean_size": 2.8}, "optB88-vdW against rev-vdW-DF2": {"on_each_member's_sign": {"agree": 3, "disagree": 0}, "on_each_pair's_order": {"agree": 2, "disagree": 0, "too_close_to_tell": 1}, "mean_difference": 0.02, "mean_absolute_difference_as_percent_of_the_mean_size": 3.4, "mean_absolute_difference_in_changes_between_members_as_percent_of_their_mean_size": 13.9}, "RPBE against rev-vdW-DF2": {"on_each_member's_sign": {"agree": 3, "disagree": 0}, "on_each_pair's_order": {"agree": 2, "disagree": 0, "too_close_to_tell": 1}, "mean_difference": -0.0167, "mean_absolute_difference_as_percent_of_the_mean_size": 3.0, "mean_absolute_difference_in_changes_between_members_as_percent_of_their_mean_size": 13.9}}}]}